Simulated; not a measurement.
{"formula": "Rb5Tl9", "space_group": "P-62m", "property": "electric field gradients and quadrupole couplings", "method": {"name": "r²SCAN", "program": "dft", "known_error": "In our tests on 74 crystals, 83 quadrupole couplings of various elements lay typically 10% from the measured ones, and within 25% four times in five, though small ones can be far off."}, "notes": ["The gradients are for atoms at rest. Vzz is the tensor's principal value of largest size. A coupling is the size of eQVzz/h, for the isotope's tabulated quadrupole moment Q (Stone, IAEA, INDC(NDS)-0833, 2021). A site's number counts its element's sites in the structure's order.", "Spin–orbit coupling is left out, which can move the gradients at and beside Tl. In our tests it moved some heavy elements' by next to nothing, and Bi's in Bi₂Se₃ by over half."], "caution": "Some of these results are doubtful; see the notes after them.", "values": {"sites": {"Rb1": {"Vzz_1e21_V_per_m2": 5.11, "asymmetry": 0.0, "Vzz_axis": "along c", "isotope": "87Rb", "quadrupole_coupling_size_MHz": 16.5, "highest_NQR_line_MHz": 8.25}, "Rb2": {"Vzz_1e21_V_per_m2": 4.76, "asymmetry": 0.0, "Vzz_axis": "along c", "isotope": "87Rb", "quadrupole_coupling_size_MHz": 15.4, "highest_NQR_line_MHz": 7.68}, "Rb3": {"Vzz_1e21_V_per_m2": 3.46, "asymmetry": 0.63, "Vzz_axis": "at 73° to its shortest bond (to Tl)", "isotope": "87Rb", "quadrupole_coupling_size_MHz": 11.2, "highest_NQR_line_MHz": 5.95}, "Rb4": {"Vzz_1e21_V_per_m2": -2.88, "asymmetry": 0.71, "Vzz_axis": "towards a neighbouring Tl", "isotope": "87Rb", "quadrupole_coupling_size_MHz": 9.29, "highest_NQR_line_MHz": 5.03}, "Tl1": {"Vzz_1e21_V_per_m2": -1.27, "asymmetry": 0.0}, "Tl2": {"Vzz_1e21_V_per_m2": 22.8, "asymmetry": 0.55}, "Tl3": {"Vzz_1e21_V_per_m2": -5.3, "asymmetry": 0.0}, "Tl4": {"Vzz_1e21_V_per_m2": -19.8, "asymmetry": 0.17}, "Tl5": {"Vzz_1e21_V_per_m2": null}, "Tl6": {"Vzz_1e21_V_per_m2": -4.71, "asymmetry": 0.83}}}, "structure": {"cell": {"a": 10.425, "c": 17.834}, "sites": [["Rb", "1a", 0, 0, 0], ["Rb", "2d", "1/3", "2/3", 0.5], ["Rb", "6i", 0.2743, 0, 0.1857], ["Rb", "6i", 0.6133, 0, 0.3141], ["Tl", "2e", 0, 0, 0.3512], ["Tl", "3g", 0.785, 0, 0.5], ["Tl", "4h", "1/3", "2/3", 0.1542], ["Tl", "6i", 0.2822, 0, 0.409], ["Tl", "6i", 0.6246, 0, 0.1005], ["Tl", "6j", 0.1722, 0.4643, 0]], "relaxed_in": "r²SCAN", "starting_structure": "a calculated one from the Materials Project"}, "ground_state": {"method": "r²SCAN", "program": "dft", "energy_above_hull_meV_per_atom": 0, "magnetic_order": "none"}, "notes_on_the_results": {"notes": ["In 10²¹ V/m², Vzz comes out as +5.91 (asymmetry 0.00) at Tl5. That isn't given as a value, since it changes much with the k-points.", "At Tl1, Tl2, Tl3, Tl4 and Tl6, a coarser mesh of k-points may change the gradient by up to a quarter, or by 0.04 × 10²¹ V/m² where it is small.", "We haven't compared a gradient at Tl1, Tl2, Tl3, Tl4 and Tl6 with measurement, so the known error doesn't cover it.", "Where the asymmetry is near 1, Vzz's sign and axis say little."]}, "run_times": {"this_property": ["r²SCAN single point with electric field gradients, 2 runs (42 atoms): 46 s (48 k-points) and 2.4 min (75 k-points) on 16 vCPUs (Intel Xeon)."]}}